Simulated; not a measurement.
{"formula": "Au(SeO3)Cl", "space_group": "P-1", "property": "relaxed structure and formation energy", "method": {"name": "r²SCAN+rVV10", "program": "our DFT code", "known_error": "On layered crystals in our tests, it missed measured formation enthalpies by 0.08 eV per atom and volumes by 1.9% on average. Its competing phases and elements may have used any of our builds. Put on one zero, their energies agreed within 0.13 meV per atom in nine of ten, but about one magnetic run in fifty ended in another state."}, "notes": ["A learned potential took the relaxation's first steps, and DFT finished it. No distortion of lower symmetry was looked for, except any that an order of spins or orbitals brings, so the crystal may be unstable against one.", "The values with spin–orbit coupling rest on a further run, with no atom moved. All the others leave it out. In our tests on six compounds, our DFT code and VASP differed by 0.01 eV per atom on average in the coupling's effect on the formation energy.", "The hull is built from a list of measured and predicted phases of these elements, in the same method. Most of those were relaxed by a learned potential and then loosely by DFT, which in a few left the potential's cell as it was.", "In our tests the cohesive energies of 22 transition metals missed by 0.4 eV per atom on average, and a compound carries its elements' errors in proportion.", "A label such as Au1 counts that element's sites, in the structure's order.", "The formation energy is relative to fcc Au, trigonal Se, Cl₂ molecules and O₂ molecules.", "Our list of phases has no other structure of this formula, so none was compared.", "In our tests on compounds of Rh, Ir, Pd, Pt or Au with oxygen or a halogen, the gap in r²SCAN+rVV10 was typically 30 to 50% narrower than HSE06's, which may itself be too wide."], "values": {"formation_energy_eV_per_atom": -0.568, "energy_above_hull_meV_per_atom": 0, "cohesive_energy_eV_per_atom": 3.3, "band_gap_eV": 1.7, "gap_is_direct": false, "least_direct_gap_eV": 1.81, "density_g_per_cm3": 5.67, "volume_Å3_per_atom": 17.53, "magnetic_order": "none", "formation_energy_with_spin_orbit_eV_per_atom": -0.58, "band_gap_with_spin_orbit_eV": 1.71, "least_direct_gap_with_spin_orbit_eV": 1.81, "dimensions_of_bonding": 2, "is_polar": false, "nearest_neighbours_Å": {"Se–O": 1.71, "Au–O": 1.98, "Au–Cl": 2.27}, "neighbours": {"Au1": "4 O (2 at 1.98 and 2 at 2.00 Å) [AuO₄ square, angles 86 to 94°]", "Au2": "2 O at 1.99 Å (180° apart) and 2 Cl at 2.29 Å [AuO₂Cl₂ square]", "Au3": "3 O (1 at 1.98, 1 at 1.99 and 1 at 2.03 Å) and 2 Cl at 2.27 and 3.20 Å [AuO₃Cl square, angles 85 to 95°; 2 more O at 3.14 to 3.29 Å]", "Se1 and Se2": "3 O at 1.71 to 1.73 Å [SeO₃ trigonal pyramid]", "Cl1": "1 Au at 2.29 Å", "Cl2": "2 Au at 2.27 and 3.20 Å (98° apart)", "O1, O2, O3, O4, O5 and O6": "1 Se at 1.71 to 1.73 Å and 1 Au at 1.98 to 2.03 Å (Se–O–Au 118 to 127°)"}, "shortest_distances_of_other_pairs_Å": {"Au–Se": 3.2}, "lowest_mixture_of_other_formulas": [{"formula": "Au2(Se2O5)(SeO3)2", "space_group": "C2/c", "share_of_atoms": 0.708, "formation_energy_eV_per_atom": -0.609, "structure_is_from": "the Materials Project"}, {"formula": "AuCl3", "space_group": "P2_1/c", "share_of_atoms": 0.167, "formation_energy_eV_per_atom": -0.454, "structure_is_from": "the Materials Project"}, {"formula": "AuOCl", "space_group": "R-3", "share_of_atoms": 0.125, "formation_energy_eV_per_atom": -0.321, "structure_is_from": "the Materials Project"}], "energy_above_that_mixture_meV_per_atom": -20}, "measured": ["Measured at an unlisted temperature: a = 4.185 Å, b = 9.756 Å, c = 10.608 Å, α = 80.57°, β = 88.85° and γ = 87.66° (Zeitschrift für Naturforschung B 37, 941, 1982; COD 7209381). The relaxed volume is 1.5% smaller. In the measured cell, the relaxed fractional coordinates put every atom within 0.10 Å of its measured place.", "Measured: volume 17.79 Å³/atom (diffraction)."], "structure": {"cell": {"a": 4.171, "b": 9.725, "c": 10.543, "alpha": 80.25, "beta": 87.65, "gamma": 86.92}, "sites": [["Au", "1a", 0, 0, 0], ["Au", "1b", 0, 0, 0.5], ["Au", "2i", 0.003, 0.5801, 0.1864], ["Se", "2i", 0.2212, 0.7134, 0.8982], ["Se", "2i", 0.3072, 0.1337, 0.7263], ["Cl", "2i", 0.2719, 0.1992, 0.432], ["Cl", "2i", 0.357, 0.497, 0.654], ["O", "2i", 0.0288, 0.7628, 0.2457], ["O", "2i", 0.0864, 0.0043, 0.6831], ["O", "2i", 0.0695, 0.3982, 0.1261], ["O", "2i", 0.0886, 0.1706, 0.0699], ["O", "2i", 0.3447, 0.6468, 0.0502], ["O", "2i", 0.3766, 0.0459, 0.8788]], "relaxed_in": "r²SCAN+rVV10", "before_relaxation": {"source": "a measured one from the Crystallography Open Database", "space_group": "P-1", "cell": {"a": 4.185, "b": 9.756, "c": 10.608, "alpha": 80.57, "beta": 88.85, "gamma": 87.66}, "sites": [["Au", "1a", 0, 0, 0], ["Au", "1b", 0, 0, 0.5], ["Au", "2i", 0.007, 0.5789, 0.1847], ["Se", "2i", 0.2152, 0.714, 0.9004], ["Se", "2i", 0.2923, 0.1354, 0.7298], ["Cl", "2i", 0.2794, 0.1948, 0.4336], ["Cl", "2i", 0.3434, 0.4968, 0.6581], ["O", "2i", 0.0342, 0.762, 0.2414], ["O", "2i", 0.0672, 0.0099, 0.6842], ["O", "2i", 0.0719, 0.3965, 0.1294], ["O", "2i", 0.0866, 0.1702, 0.0699], ["O", "2i", 0.3408, 0.6454, 0.0501], ["O", "2i", 0.3673, 0.0467, 0.8796]]}}, "notes_on_the_results": {"notes": ["Through its 4 O, Au1 shares corners with 4 Se. Through its 2 Cl and 2 O, Au2 shares corners with 2 Se. Through its 2 Cl and 3 O, Au3 shares corners with 2 Au (Au–Cl–Au 98°) and 3 Se. Through its 3 O, each Se shares corners with 3 Au.", "The strongest bonds, judged by their lengths, form layers, and the shortest contact between those is O–O at 2.78 Å.", "No moments survive from a start with parallel spins.", "The band gap is indirect, from Γ to the zone-boundary point k = (0.5, 0, 0.5). The least direct gap lies at a point near k = (0.47, 0.07, 0.4). Here k is in the reciprocal axes of the conventional cell."]}, "run_times": {"relaxation_and_ground_state": ["The learned potential PET-MAD, first guess at the structure, which DFT may not use (24 atoms): 14 s on 4 vCPUs (Intel Xeon).", "Our DFT code, r²SCAN+rVV10 single point (24 atoms, 24 k-points, spin-polarised): 17 s on 16 vCPUs (AMD EPYC).", "Our DFT code, r²SCAN+rVV10 single point (24 atoms, 16 k-points): 21 s on 4 vCPUs (AMD EPYC).", "Our DFT code, r²SCAN+rVV10 relaxation, 2 runs (24 atoms): 27 s (24 k-points, 8 steps) and 29 s (96 k-points, 2 steps) on 16 vCPUs (AMD EPYC).", "Our DFT code, r²SCAN+rVV10 single point with band energies, 3 runs (24 atoms, 24 k-points): from 17 s (bands at 52 k-points) to 26 s (bands at 109 k-points) on 16 vCPUs (AMD EPYC), summing to 62 s.", "Our DFT code, r²SCAN+rVV10+SOC single point with band energies (24 atoms, 16 k-points, bands at 13 k-points): 33 s on 16 vCPUs (AMD EPYC).", "Together these used 47 vCPU-minutes."]}}